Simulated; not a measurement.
{"formula": "Ca3PdAg8", "space_group": "R3m", "property": "optical response and colour of a metal", "method": {"name": "r²SCAN", "program": "dft", "known_error": "In our tests on 21 metals, its reflectance near 633 nm missed the measured one by 4 percentage points in the median, but by 19 to 28 in copper, TiN and AuAl₂, and in an earlier test by 38 in VN."}, "notes": ["The spectrum is that of independent particles, without local fields or spin–orbit coupling. The free electrons' damping isn't calculated, but taken as 0.1 eV. The transitions between bands are smeared by 0.1 eV, and their lifetimes, which would smooth peaks and dips, are left out.", "A reflectance is a flat surface's at normal incidence, and the colour is that of its mirror reflection in daylight. They and ε are means over polarisations. The film is free-standing and has that mean ε, and the sunlight is AM1.5G. The sphere is far smaller than the wavelength, and a value for a range is a mean over photon energy.", "r²SCAN puts the filled d bands of Ag too high, so any transitions from them begin too low, in a true metal by some tenths of an eV.", "The lowest plasmon is taken as the first energy at which ε₁ rises through zero with an ε₂ under 2, or under 5 if that zero is sharp. The strongest peak of energy loss can lie far higher."], "values": {"unscreened_plasma_energy_of_free_electrons_eV": 4.67, "least_unscreened_plasma_energy_over_polarisations_eV": 4.59, "polarisation_of_plasmon_and_onset": "none, as they are those of the mean ε", "lowest_plasmon_eV": 7.69, "interband_onset_eV": null, "reflectance_percent": {"450 nm": 62, "550 nm": 68, "633 nm": 74, "650 nm": 76}, "permittivity_at_633_nm": {"ε1": -10, "ε2": 7.0}, "interband_ε2": {"0.5 eV": 93, "0.75 eV": 53, "1 eV": 35, "1.25 eV": 17, "1.5 eV": 10, "2 eV": 6.7, "3 eV": 3.2, "5 eV": 4.3}, "plasmonic_quality_−ε1/ε2_at_633_nm": 1.5, "colour_CIELAB": {"L*": 86, "a*": 1, "b*": 6, "C*": 6}, "sunlight_absorbed_by_an_opaque_piece_percent": 25, "daylight_through_a_10_nm_film_percent": 47, "width_of_hyperbolic_range_eV": 0.0, "absorption_of_a_small_sphere_in_water_um2_per_um3": {"400 to 700 nm": 44, "700 to 1350 nm": 3.1}, "mean_interband_ε2_from_800_to_2500_nm": 37}, "structure": {"cell": {"a": 5.576, "c": 27.583}, "sites": [["Ca", "3a", 0, 0, 0], ["Ca", "3a", 0, 0, 0.1311], ["Ca", "3a", 0, 0, 0.5236], ["Pd", "3a", 0, 0, 0.6393], ["Ag", "3a", 0, 0, 0.32], ["Ag", "3a", 0, 0, 0.8202], ["Ag", "9b", 0.1673, 0.8327, 0.4022], ["Ag", "9b", 0.1677, 0.8323, 0.9046]], "relaxed_in": "r²SCAN", "starting_structure": "a calculated one from the Alexandria database"}, "ground_state": {"method": "r²SCAN", "program": "dft", "energy_above_hull_meV_per_atom": 70, "magnetic_order": "none"}, "notes_on_the_results": {"notes": ["The free electrons' plasma energy is 4.67 eV (4.7 across c and 4.6 along c). The mean ε₁ first rises through zero at 4.72 eV, but with an ε₂ of 4.3 that is too damped to count as a plasmon. With such a loss a zero counts only if its width is under a fifth of its energy, and this one's width is more than that energy. The lowest zero that is sharp, or has little loss, is the plasmon at 7.69 eV. By axis, the lowest plasmons are: 7.67 eV (a zero at 4.62 eV is too damped) across c and 7.73 eV (a zero at 3.45 eV is too damped) along c.", "Up to 8 eV, the mean ε₂ of the transitions between bands has a local peak of 4.8 at 3.8 eV. It is already over 1 at 0.3 eV, the lowest energy that is looked at, so no onset is given. A clear window, in which it stays under 1 just above the plasmon, is looked for only where the plasmon lies under 5 eV.", "At 633 nm, depending on the polarisation, it reflects 73% across c and 75% along c, a contrast of 3 points by the unrounded values.", "Between 0.5 and 5 eV, a small sphere of it in water absorbs with its most prominent peak at 3.04 eV, where its cross-section for each volume is 99 μm² per μm³ and ε is −3.1 + 3.0i for the polarisation that absorbs most. The sphere's plasmon needs ε₁ near −3.5 and a small ε₂.", "From 3.46 eV to 3.66 eV, ε₁ is negative for one polarisation and positive for another, and that is the widest of several such stretches. But to count as hyperbolic it has to be larger in size than ε₂ in both, and no such range is 0.05 eV wide. Within that stretch it comes nearest at 3.56 eV, where ε is −0.34 + 4.4i across c and 0.30 + 4.3i along c."]}, "run_times": {"this_property": ["r²SCAN single point with independent-particle optics (12 atoms, 256 k-points, 192 bands, k·p interpolation between the k-points): 8.0 min on 4 vCPUs (Intel Xeon)."]}}